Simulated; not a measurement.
{"formula": "AlVO4", "space_group": "P2/c", "property": "dielectric response", "method": {"name": "r²SCAN perturbation theory, at 0 K", "program": "dft"}, "notes": ["The indices and the reflectance, at normal incidence, hold well below the gap and above the vibrations, and the polarisability is by Clausius and Mossotti's relation. A single permittivity is a mean over directions, and the single index and the reflectance follow from the mean electronic permittivity. The principal indices are listed lowest first, and the birefringence is their spread.", "Tensors have x along a and y in the plane of a and b, and a Born tensor is that of the atom at its site's listed position, with a row for each direction of the field. An element's sites are numbered in the structure's order.", "The listed frequencies are harmonic, at Γ and transverse, with each degenerate set given once. Stability away from Γ wasn't calculated.", "The remaining notes are on the crystal's structure and ground state.", "The gap in r²SCAN is typically 20 to 30% too narrow, by our tests."], "caution": "Some of these results are doubtful; see the notes after them.", "values": {"static_permittivity": 31.7, "electronic_permittivity": 6.27, "ionic_permittivity": 25.5, "refractive_index": 2.5, "principal_refractive_indices": [2.361, 2.448, 2.69], "birefringence": 0.329, "reflectance_below_the_gap": 0.184, "electronic_polarisability_Å3_per_formula_unit": 8.31, "static_permittivity_tensor": [[25.0, 0, -0.4], [0, 20.8, 0], [-0.4, 0, 49.4]], "electronic_permittivity_tensor": [[6.0, 0, 0.06], [0, 5.58, 0], [0.06, 0, 7.23]], "born_charges_e": [{"site": "Al", "mean": 4.1, "tensor": [[4.9, 0, 0.01], [0, 3.83, 0], [0, 0, 3.58]]}, {"site": "V", "mean": 5.82, "tensor": [[4.6, 0, 0.22], [0, 5.18, 0], [-0.17, 0, 7.67]]}, {"site": "O1", "mean": -2.44, "tensor": [[-2.73, -1.3, -0.91], [-1.43, -2.59, -0.75], [-0.92, -0.46, -2.0]]}, {"site": "O2", "mean": -2.52, "tensor": [[-2.03, -0.42, 0.8], [-0.31, -1.92, -0.54], [1.01, -0.76, -3.62]]}], "infrared_active_frequencies_cm-1": [223, 264, 343, 360, 377, 378, 409, 466, 515, 522, 560, 562, 627, 662, 758], "permittivity_that_each_adds": [10.6, 3.98, 0.9, 3.64, 0.54, 0.88, 0.1, 1.42, 1.43, 0.53, 0.59, 0.13, 0.07, 0.63, 0.08], "other_optical_frequencies_cm-1": [127, 233, 269, 290, 345, 368, 373, 391, 432, 454, 495, 499, 529, 539, 664, 696, 763, 857], "highest_polar_longitudinal_frequency_cm-1": 871}, "structure": {"cell": {"a": 4.346, "b": 5.354, "c": 4.693, "beta": 90.03}, "sites": [["Al", "2e", 0, 0.1626, 0.25], ["V", "2f", 0.5, 0.6771, 0.25], ["O", "4g", 0.2325, 0.1203, 0.5881], ["O", "4g", 0.2721, 0.3807, 0.0736]], "relaxed_in": "r²SCAN", "starting_structure": "a guess, made by putting other elements into a known structure and scaling its cell"}, "ground_state": {"method": "r²SCAN", "program": "dft", "energy_above_hull_meV_per_atom": 63, "magnetic_order": "none"}, "notes_on_the_results": {"notes": ["The k-mesh may be coarse for the vibrations. It wasn't refined further, since a small error in their forces would change the static permittivity by under 4%.", "Of the 25.5 that the ions add to the mean permittivity, 10.6 comes from the vibration at 223 cm⁻¹ (kinetic energy 58% O and 39% V), 3.98 from that at 264 cm⁻¹ (75% O and 22% Al) and 3.64 from that at 360 cm⁻¹ (54% O and 41% Al). The polar vibrations' mean frequency, weighted by what each adds and taken over inverse squares, is 276 cm⁻¹.", "The lowest optical vibration's kinetic energy is 74% V, 15% O and 11% Al, and the highest one's 92% O.", "The structure's symmetry forbids piezoelectricity.", "The remaining notes are on the crystal's structure and ground state.", "The crystal lies 63 meV per atom above another structure of this formula, one from the Materials Project in space group P-1."], "on_the_method": {"known_error": "In our tests against measurements, in r²SCAN, electronic permittivities over 5, in transition metals' compounds, were typically 16% too high (12 crystals), and static ones from 20 to 40 were 16% off (20, mostly measured at room temperature)."}}, "run_times": {"this_property": ["r²SCAN DFPT Γ-point phonons, permittivity and Born charges with their ground state (12 atoms, 150 k-points, further k-points of its own for the field's response): 21 s on 16 vCPUs (Intel Xeon)."]}}